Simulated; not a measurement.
{"formula": "Sr3CrSn2O9", "space_group": "C2/m", "property": "band gap and magnetic moments under pressure", "method": {"name": "r²SCAN+U (U = 1 eV on Cr), from cells of slightly less and more volume with the shape and atoms relaxed, at 0 K", "program": "dft", "known_error": "In our tests of r²SCAN on nine mostly stiff crystals without moments, the gap's dE/d ln V was on average 1.0 eV from the measured one and its dE/dP 7 meV per GPa, though a soft crystal's error per GPa can be many times that, and those tests say nothing of a magnet's slopes."}, "notes": ["The slopes leave out spin–orbit coupling, which can change them.", "The remaining notes are on the crystal's structure and ground state.", "r²SCAN+U can choose the wrong magnetic order, or give one to a crystal that really has none.", "With a U, an order of the d orbitals can distort a crystal far more than it really does."], "caution": "Some of these results are doubtful; see the notes after them.", "values": {"gap_slope_with_pressure_meV_per_GPa": 4.0, "gap_slope_with_log_volume_eV": -0.68, "least_direct_gap_slope_with_log_volume_eV": -0.7, "log_moment_slope_with_log_volume": 0.47, "hydrostatic_bulk_modulus_GPa": 171}, "structure": {"cell": {"a": 9.8, "b": 5.604, "c": 6.901, "beta": 90.45}, "sites": [["Sr", "2a", 0, 0, 0], ["Sr", "4i", 0.3328, 0, 0.6644], ["Cr", "2c", 0, 0, 0.5], ["Sn", "4i", 0.3351, 0, 0.1737], ["O", "2b", 0, 0.5, 0], ["O", "4e", 0.25, 0.25, 0], ["O", "4i", 0.174, 0, 0.3551], ["O", "8j", 0.0699, 0.2394, 0.6663]], "relaxed_in": "r²SCAN+U (U = 1 eV on Cr)", "starting_structure": "a calculated one from the Alexandria database"}, "ground_state": {"method": "r²SCAN+U", "program": "dft", "energy_above_hull_meV_per_atom": 53, "band_gap_eV": 0.83, "band_gap_with_spin_orbit_eV": 0.83, "magnetic_order": "antiferromagnetic"}, "notes_on_the_results": {"notes": ["With 2% less and more volume (steps of 0.02 in ln V), and the shape and atoms relaxed, in the same magnetic order, the pressure changes by +3.59 and −3.27 GPa, which is a bulk modulus of 171 GPa. Each 1% of volume changes a by 0.35%, b by 0.32% and c by 0.33%, and the angles too.", "The r²SCAN+U gap changes by +12 meV when squeezed and by −15 meV when stretched, so dE/d ln V is −0.68 eV and dE/dP is 4.0 meV per GPa.", "The least direct gap changes by +13 meV when squeezed and by −15 meV when stretched, so its dE/d ln V is −0.70 eV and its dE/dP is 4.1 meV per GPa.", "The integral of the spin density's size, which is 0.16 μB per atom, changes by −0.90% when squeezed and by +0.98% when stretched, so d ln m/d ln V is 0.47.", "A slope of under 1 eV in the volume is within the method's error, so even its sign is unsure.", "The remaining notes are on the crystal's structure and ground state.", "The crystal's relaxation began in space group P-3m1 with 15 atoms in the primitive cell, and didn't keep that symmetry.", "In our tests on oxides of tetravalent or pentavalent Cr, so narrow a gap in r²SCAN with a U was typically a quarter of HSE06's. So it may be several times too narrow, though the only one that we could set against measurement was too wide."]}, "run_times": {"this_property": ["r²SCAN+U relaxation in a fixed cell, 7 runs (30 atoms, 96 k-points, spin-polarised): from 35 s (1 step) to 1.8 min (5 steps) on 16 vCPUs (AMD EPYC), summing to 8.0 min.", "r²SCAN+U single point with band energies, 3 runs (30 atoms, 96 k-points, bands at 33 k-points, spin-polarised): 37 to 47 s each on 16 vCPUs (AMD EPYC), summing to 2.1 min.", "Together these used 2.7 vCPU-hours."]}}